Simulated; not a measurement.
{"formula": "Gd2Ti2O7", "space_group": "Fd-3m", "property": "barrier to an ion's migration", "of": {"ion": "O", "charge": -2, "mechanism": "vacancy", "path": "the easiest"}, "method": {"name": "r²SCAN in a supercell, on paths from nudged elastic bands in the learned potential PET-OMat", "program": "The DFT code, with UPET 0.3.1 and ASE 3.30 for the paths", "known_error": "For doubly charged ions in magnets we have compared only two barriers with measurements, and r²SCAN+U was within the measured range for Co in CoO, and 0.4 eV above it for Ni in NiO, where half of that came from a saddle that ended in a higher electronic state."}, "notes": ["The barrier is the least energy, above the lowest form of one isolated vacancy, at which the hops that were found join into an endless path. The energy to make the vacancy, its binding to other defects, and zero-point motion are left out.", "The supercell has 88 atoms and repeats every 10.2 Å, with the crystal's lattice held. The vacancy is made by removing O²⁻, against a uniform background charge, so no polaron goes with it.", "The potential's own values come from structures that the learned potential PET-OMat relaxed and DFT didn't. The potential was trained on PBE, and has no notion of charge.", "An element's sites are numbered in the order in which the structure lists them.", "Fixed settings of the search for hops, unless a run says otherwise: BFGS relaxes the defect's forms to 0.015 eV/Å or for 150 steps, whichever comes first. A band starts with 5 to 9 images between its ends, and has springs of 1 eV/Å² and the improved tangent. FIRE moves it to 0.3 eV/Å or for 25 steps, and then, with its top image climbing and looser limits for the others, to 0.04 eV/Å or for 80 steps. A band that passes a resting place is split there. A top image that hasn't settled is then moved on its own, by BFGS. A hop is given up if its ends relax to other places, if over 0.12 eV/Å is left on its top image, or if an atom jumps over 2.2 Å between images. In a larger cell BFGS relaxes each form and saddle to 0.01 eV/Å or for 110 steps, with a saddle kept from moving along its band. Any band still running 120 minutes into the search is stopped, and so is any relaxation at 180 minutes.", "Fixed settings of DFT's correction of a hop: it takes up to 10 quasi-Newton steps, which start from the potential's force constants and move no atom over 0.2 Å. They end once the next is predicted to change the energy by under 0.02 eV, or 0.06 after the last that is allowed, and that change is added. A saddle whose first forces reach 0.15 eV/Å (rms) is also tested by a step off it, if any step is left.", "The remaining notes are on the crystal's structure and ground state.", "In a wide-gap oxide of Ti, V, Nb, Ta, Mo or W, the gap in r²SCAN is typically 0 to 15% below the measured edge of absorption, by our tests.", "r²SCAN can choose the wrong magnetic order, or give one to a crystal that really has none."], "caution": "Some of these results are doubtful; see the notes after them.", "values": {"barrier_eV": 0.47, "path_crosses_the_crystal": "in all three directions", "hops_calculated_in_DFT": [{"between": "O2 and O2", "length_Å": 2.63, "saddle_above_the_lowest_form_eV": 0.47}], "neighbours_of_the_moving_ion": {"at_the_limiting_saddle": "1 Ti at 1.79 Å and 1 Gd at 2.20 Å", "nearest_other_atom_there": "O at 2.63 Å", "nearest_Ti_there_had_they_not_moved": "1.62 Å", "nearest_Ti_when_it_is_on_its_lattice_site": "2 at 1.96 Å"}, "by_the_learned_potential_alone": {"barrier_without_size_correction_eV": 0.56, "energies_along_the_limiting_hop_without_size_correction_eV": [0.0, 0.15, 0.43, 0.56, 0.41, 0.14, 0.01], "limiting_hop_bows_by_Å": 0.1}}, "structure": {"origin_choice": 2, "cell": {"a": 10.178}, "sites": [["Gd", "16c", 0, 0, 0], ["Ti", "16d", 0.5, 0.5, 0.5], ["O", "8a", 0.125, 0.125, 0.125], ["O", "48f", 0.4225, 0.125, 0.125]], "relaxed_in": "r²SCAN", "starting_structure": "a calculated one from the Materials Project"}, "ground_state": {"method": "r²SCAN", "program": "dft", "energy_above_hull_meV_per_atom": 0, "magnetic_order": "antiferromagnetic"}, "notes_on_the_results": {"notes": ["As the potential relaxes it in this supercell, without DFT, the vacancy is lowest at O2. It is 2.09 eV higher at O1.", "The barrier isn't corrected for the strain between the defect and its periodic copies, which is often worth 0.1 eV. The potential's correction, from a cell of 176 atoms (14.4 Å), wasn't applied, since its energies, on structures that it relaxed and DFT didn't, shift there against each other by up to 0.08 eV, which for an anion's vacancy may come from a change of its charge in the potential, and not from strain. By a sum over point charges, the charge's interaction with its copies makes the barrier too high by about 0.4 eV divided by the static permittivity, which wasn't calculated.", "The supercell's net moment is 0.0 μB with the vacancy at rest, and 0.0 at the saddle. Each was started from one pattern of spins, and other states of the spins or orbitals, which weren't searched, could shift the barrier.", "On the potential's vacancy and saddle, r²SCAN found forces of 0.09 eV/Å (rms). Relaxing them in r²SCAN moved atoms by up to 0.06 Å. That took 1 step for the vacancy and 1 step for the saddle.", "To the potential this lattice is squeezed, with a mean pressure of 4.3 GPa, which can shift its own values. PET-OMat takes no spins as input, and learned mostly from parallel ones.", "In the supercell the potential has 0.56 eV for the saddle that limits its own easiest path, and on the same structures, with no atom moved, a second potential, MACE-MPA-0, has 0.51 eV.", "The search follows a limited number of forms and hops, and can miss a lower path. Of 4 candidate hops, 2 were followed to a saddle.", "The remaining notes are on the crystal's structure and ground state.", "Learned potentials relaxed some other structures of this formula and put them higher, and DFT didn't calculate them, so one may still be lower."]}, "run_times": {"this_property": ["The learned potential PET-OMat, relaxations and nudged elastic bands for a vacancy's hops (87 atoms, at least 2 paths, minima and saddles relaxed again with 175 atoms): 4.5 min on 16 vCPUs (AMD EPYC).", "The learned potential PET-OMat, finite-difference Hessian to precondition DFT's steps, 2 runs (87 atoms): 71 to 72 s each on 4 vCPUs (AMD EPYC).", "r²SCAN single point, 4 runs (87 atoms, 1 k-point, spin-polarised, charged cell): 19 to 25 s each on 16 vCPUs (AMD EPYC), summing to 92 s.", "Together these used 1.8 vCPU-hours."]}}